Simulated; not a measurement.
{"material": "amorphous Hf₀.₇Ga₀.₃O₁.₈₅ on monolayer MoS₂", "family": "amorphous insulators on monolayer channels", "design": {"channel": "MoS2", "host": "Hf", "guest": "Ga", "share": 0.3, "nitrogen": 0}, "what": "one cell of amorphous Hf₀.₇Ga₀.₃O₁.₈₅", "formula": "Ga12Hf28O74", "method": "Quenched from the melt with the learned potential PET-MAD, which also gave the vibrations, and relaxed with its cell in r²SCAN (our DFT code). The gap with vibrations is from one snapshot, so its difference from the gap at rest is noisy. A gap is at Γ. It passes over one filled level for every 20 anions, and up to as many empty ones that are spread over fewer than ten atoms. The optical permittivity is from r²SCAN in VASP.", "check_against_measurements": {"summary": "This method failed its check, against 20 barriers for holes by photoemission on MoS₂ and WS₂ of one or more layers. A change of insulator was 1.31 eV off (root mean square), where 0.5 was allowed and predicting no change gives 1.28. The values were 1.0 eV off, and the worst, one each of TiO₂ and ZnO, 2.5 eV. Three changes of channel on silica were 0.95 eV off, against 0.57. Six conduction edges by internal photoemission were from 0.4 eV too low to 1.4 eV too high. These figures are from before hydrogen was tethered to the anions in the melt. The channel's gap, which the barrier for electrons subtracts, is unchecked, as are the density, the permittivity and the bonds.", "properties": {}}, "caveats": ["By our own rule, a cell is partly crystallised if its cations' strongest Bragg peak is over half a perfect crystal's. Glassy ones have 0.15 to 0.4 of it, and some lie between.", "The hybrid's gaps of these glasses can miss those of real films by about 2 eV either way. Silica's is 9.9 eV against a measured 8.9 (Afanas'ev and Stesmans, 2000)."], "quench_ps": 13.8, "partly_crystallised": false, "density_g_cm3": 7.996, "optical_permittivity_zz": 3.961, "gap_ev": {"r2scan": 4.289, "hse06": 5.386, "dielectric_dependent_pbe0": 6.157, "dielectric_dependent_pbe0_with_vibrations": 5.964}, "cations": {"Ga": {"anions_around": 4.417, "median_bond_angstrom": 1.884}, "Hf": {"anions_around": 6.5, "median_bond_angstrom": 2.111}}, "largest_force_left_ev_angstrom": 0.041, "structure_from_learned_potential": {"lattice_angstrom": [[11.362, 0.0, 0.0], [0.0, 11.362, 0.0], [0.0, 0.0, 11.362]], "sites_fractional": [["Hf", 0.9856, 0.8243, 0.2297], ["Ga", 0.4039, 0.0246, 0.373], ["Ga", 0.2029, 0.7351, 0.6432], ["Ga", 0.8519, 0.7641, 0.659], ["Hf", 0.7182, 0.2114, 0.9503], ["O", 0.2411, 0.0973, 0.3903], ["O", 0.0419, 0.8209, 0.4095], ["O", 0.6815, 0.2365, 0.1489], ["Hf", 0.7605, 0.9284, 0.0848], ["O", 0.6662, 0.3273, 0.8161], ["O", 0.5224, 0.7787, 0.8642], ["O", 0.1211, 0.9864, 0.5608], ["Hf", 0.278, 0.8183, 0.1507], ["O", 0.3028, 0.5287, 0.5572], ["O", 0.6476, 0.0013, 0.2274], ["O", 0.3312, 0.6603, 0.2372], ["O", 0.7464, 0.8714, 0.9098], ["O", 0.9156, 0.9938, 0.2668], ["O", 0.4103, 0.9789, 0.8215], ["Ga", 0.0328, 0.9734, 0.7045], ["O", 0.3958, 0.7545, 0.0324], ["Hf", 0.466, 0.3587, 0.8591], ["Ga", 0.0078, 0.6661, 0.4533], ["Hf", 0.1935, 0.9139, 0.4204], ["O", 0.4605, 0.5032, 0.9821], ["O", 0.3978, 0.4528, 0.3357], ["Hf", 0.9464, 0.3027, 0.7355], ["O", 0.1806, 0.6598, 0.8977], ["O", 0.977, 0.4459, 0.1252], ["Ga", 0.7081, 0.5417, 0.7353], ["O", 0.9307, 0.2265, 0.2097], ["Hf", 0.3508, 0.6202, 0.4128], ["Hf", 0.2154, 0.4872, 0.9082], ["O", 0.699, 0.6989, 0.6736], ["O", 0.609, 0.0251, 0.0155], ["O", 0.7725, 0.5175, 0.2484], ["O", 0.9068, 0.2292, 0.8881], ["Hf", 0.5556, 0.6566, 0.9908], ["O", 0.3673, 0.0782, 0.0988], ["Hf", 0.4394, 0.0783, 0.6627], ["O", 0.0864, 0.3392, 0.6358], ["Hf", 0.7954, 0.5169, 0.433], ["O", 0.7022, 0.4599, 0.5738], ["Hf", 0.9108, 0.4753, 0.9515], ["Hf", 0.4023, 0.5001, 0.16], ["O", 0.4005, 0.3122, 0.1569], ["O", 0.5457, 0.4909, 0.7326], ["O", 0.2346, 0.3157, 0.4704], ["O", 0.5347, 0.2346, 0.9737], ["Hf", 0.3314, 0.2792, 0.3293], ["Hf", 0.2614, 0.2067, 0.0643], ["O", 0.6839, 0.8823, 0.4931], ["O", 0.0993, 0.1273, 0.0609], ["O", 0.9379, 0.6425, 0.9951], ["O", 0.232, 0.4954, 0.0908], ["O", 0.5855, 0.9462, 0.68], ["Hf", 0.7276, 0.034, 0.6267], ["O", 0.3424, 0.7132, 0.7243], ["O", 0.3531, 0.8926, 0.2973], ["O", 0.1482, 0.8434, 0.7526], ["O", 0.8627, 0.6773, 0.5228], ["O", 0.7902, 0.3391, 0.3793], ["O", 0.9339, 0.8599, 0.0585], ["O", 0.0195, 0.1861, 0.4237], ["O", 0.5956, 0.1506, 0.5738], ["O", 0.4687, 0.1585, 0.3174], ["O", 0.7943, 0.0843, 0.4624], ["O", 0.7971, 0.8096, 0.2519], ["Hf", 0.0584, 0.7938, 0.9255], ["Hf", 0.5327, 0.1418, 0.138], ["Hf", 0.8143, 0.3501, 0.1922], ["O", 0.8568, 0.4634, 0.7718], ["O", 0.9685, 0.6498, 0.2885], ["O", 0.2594, 0.7621, 0.4867], ["O", 0.0596, 0.4162, 0.8739], ["O", 0.7805, 0.3771, 0.0152], ["O", 0.6702, 0.6489, 0.392], ["Ga", 0.9756, 0.095, 0.9599], ["Hf", 0.3366, 0.821, 0.8682], ["Hf", 0.1389, 0.4617, 0.5225], ["Hf", 0.0556, 0.1238, 0.2535], ["O", 0.9235, 0.74, 0.8014], ["O", 0.0133, 0.9692, 0.8684], ["O", 0.1357, 0.9381, 0.2407], ["O", 0.8298, 0.0803, 0.0307], ["O", 0.5515, 0.598, 0.1662], ["O", 0.8141, 0.2478, 0.6221], ["O", 0.28, 0.139, 0.6655], ["O", 0.121, 0.7261, 0.1396], ["O", 0.1735, 0.5414, 0.3593], ["O", 0.2127, 0.8781, 0.9887], ["Hf", 0.1506, 0.1722, 0.5616], ["Ga", 0.6266, 0.7323, 0.5264], ["Ga", 0.6975, 0.6625, 0.2287], ["Hf", 0.7576, 0.9559, 0.3515], ["O", 0.0926, 0.6285, 0.5942], ["O", 0.8781, 0.9254, 0.649], ["O", 0.4698, 0.2599, 0.7125], ["O", 0.2989, 0.3117, 0.9303], ["O", 0.1912, 0.2537, 0.2246], ["O", 0.3319, 0.4735, 0.7821], ["O", 0.4, 0.9804, 0.5232], ["Ga", 0.4148, 0.5734, 0.6728], ["Ga", 0.8681, 0.2262, 0.4604], ["O", 0.97, 0.4836, 0.4595], ["O", 0.7059, 0.5978, 0.8964], ["Ga", 0.8096, 0.7225, 0.9256], ["Hf", 0.0926, 0.5561, 0.1998], ["Hf", 0.6343, 0.3088, 0.6482], ["Hf", 0.5942, 0.9442, 0.8547], ["O", 0.4823, 0.6585, 0.5317], ["O", 0.7032, 0.0922, 0.8009], ["O", 0.0198, 0.1395, 0.6894], ["O", 0.6936, 0.7416, 0.0766]]}, "structure_after_r2scan": {"lattice_angstrom": [[11.346, 0.011, -0.121], [0.011, 11.088, -0.128], [-0.121, -0.128, 11.588]], "sites_fractional": [["Hf", 0.9872, 0.8243, 0.2249], ["Ga", 0.4103, 0.0207, 0.3788], ["Ga", 0.2042, 0.7423, 0.6381], ["Ga", 0.8591, 0.7611, 0.6549], ["Hf", 0.7118, 0.2099, 0.9496], ["O", 0.2465, 0.0981, 0.3967], ["O", 0.0367, 0.8289, 0.4045], ["O", 0.6745, 0.2409, 0.1566], ["Hf", 0.7611, 0.9292, 0.0859], ["O", 0.6627, 0.3288, 0.8202], ["O", 0.5164, 0.7746, 0.8666], ["O", 0.1233, 0.9843, 0.5628], ["Hf", 0.2789, 0.8235, 0.1484], ["O", 0.3002, 0.5319, 0.5549], ["O", 0.6461, 0.0001, 0.2259], ["O", 0.3247, 0.655, 0.2357], ["O", 0.746, 0.8642, 0.9139], ["O", 0.9081, 0.9975, 0.2564], ["O", 0.413, 0.9794, 0.8201], ["Ga", 0.0384, 0.9741, 0.709], ["O", 0.3963, 0.7591, 0.0357], ["Hf", 0.4662, 0.357, 0.8589], ["Ga", 0.0028, 0.6704, 0.4453], ["Hf", 0.192, 0.9164, 0.4202], ["O", 0.4526, 0.5044, 0.9822], ["O", 0.4025, 0.4508, 0.336], ["Hf", 0.9514, 0.3052, 0.7364], ["O", 0.1895, 0.6637, 0.8981], ["O", 0.9834, 0.4473, 0.1222], ["Ga", 0.7055, 0.5425, 0.7378], ["O", 0.9307, 0.2346, 0.2113], ["Hf", 0.3515, 0.6184, 0.4122], ["Hf", 0.2213, 0.4855, 0.9061], ["O", 0.7048, 0.7001, 0.6733], ["O", 0.612, 0.0272, 0.0128], ["O", 0.7764, 0.5238, 0.2544], ["O", 0.9093, 0.2404, 0.8906], ["Hf", 0.5543, 0.6595, 0.9956], ["O", 0.3637, 0.0716, 0.0969], ["Hf", 0.4405, 0.0736, 0.6649], ["O", 0.0814, 0.3443, 0.6293], ["Hf", 0.7874, 0.5171, 0.436], ["O", 0.7016, 0.4588, 0.5764], ["Hf", 0.9157, 0.4613, 0.9564], ["Hf", 0.4038, 0.4951, 0.1605], ["O", 0.4008, 0.3046, 0.1596], ["O", 0.5444, 0.4896, 0.7306], ["O", 0.237, 0.3159, 0.473], ["O", 0.5332, 0.2359, 0.9758], ["Hf", 0.3311, 0.2767, 0.3337], ["Hf", 0.2611, 0.2072, 0.0652], ["O", 0.6819, 0.8857, 0.49], ["O", 0.0961, 0.1317, 0.0637], ["O", 0.9374, 0.6378, 0.9846], ["O", 0.2334, 0.4854, 0.0862], ["O", 0.5902, 0.9345, 0.6805], ["Hf", 0.7282, 0.0291, 0.6242], ["O", 0.3408, 0.7159, 0.7224], ["O", 0.3533, 0.8894, 0.2992], ["O", 0.1536, 0.8486, 0.7545], ["O", 0.8584, 0.6838, 0.5136], ["O", 0.786, 0.3368, 0.3805], ["O", 0.9331, 0.8586, 0.0577], ["O", 0.0196, 0.1856, 0.4235], ["O", 0.5958, 0.1461, 0.5748], ["O", 0.4696, 0.1548, 0.3181], ["O", 0.7994, 0.08, 0.4654], ["O", 0.8021, 0.8036, 0.2574], ["Hf", 0.0594, 0.7952, 0.9287], ["Hf", 0.5311, 0.1398, 0.1394], ["Hf", 0.8081, 0.3532, 0.1951], ["O", 0.8536, 0.4646, 0.7767], ["O", 0.981, 0.6497, 0.2822], ["O", 0.2583, 0.7637, 0.4848], ["O", 0.0647, 0.4147, 0.869], ["O", 0.7773, 0.3764, 0.0207], ["O", 0.6584, 0.6488, 0.3941], ["Ga", 0.9736, 0.1009, 0.9603], ["Hf", 0.3331, 0.8206, 0.8703], ["Hf", 0.1355, 0.4641, 0.5173], ["Hf", 0.0532, 0.1278, 0.2524], ["O", 0.9311, 0.7383, 0.7952], ["O", 0.0108, 0.9706, 0.8701], ["O", 0.1344, 0.9421, 0.2409], ["O", 0.8292, 0.0849, 0.0274], ["O", 0.5537, 0.5875, 0.1666], ["O", 0.8154, 0.2456, 0.6252], ["O", 0.2823, 0.1386, 0.6654], ["O", 0.1223, 0.7266, 0.1308], ["O", 0.1778, 0.5328, 0.3577], ["O", 0.2115, 0.884, 0.9892], ["Hf", 0.1531, 0.1737, 0.5631], ["Ga", 0.6231, 0.7362, 0.5307], ["Ga", 0.6909, 0.6665, 0.2345], ["Hf", 0.7574, 0.955, 0.349], ["O", 0.0891, 0.6378, 0.5858], ["O", 0.8827, 0.9263, 0.6506], ["O", 0.472, 0.2555, 0.7135], ["O", 0.3014, 0.3059, 0.9295], ["O", 0.1927, 0.2531, 0.2278], ["O", 0.331, 0.4698, 0.7784], ["O", 0.4036, 0.9744, 0.5241], ["Ga", 0.4123, 0.5725, 0.672], ["Ga", 0.8683, 0.2271, 0.4636], ["O", 0.9661, 0.4883, 0.453], ["O", 0.6981, 0.6019, 0.897], ["Ga", 0.8158, 0.7167, 0.9074], ["Hf", 0.1049, 0.5547, 0.1979], ["Hf", 0.6351, 0.3075, 0.6529], ["Hf", 0.5951, 0.9395, 0.8523], ["O", 0.4806, 0.6589, 0.5363], ["O", 0.7011, 0.0909, 0.7998], ["O", 0.0282, 0.1417, 0.6951], ["O", 0.6732, 0.7556, 0.0922]]}, "run_times": ["r²SCAN and HSE06 on the channel in our DFT code, 2 runs (3 to 12 atoms): 8 to 30 s each on 16 vCPUs (AMD EPYC, Intel Xeon).", "melt, quench and vibrations of the glass with PET-MAD, 6 runs (114 atoms): 1,248 to 3,515 s each on 4 vCPUs (AMD EPYC, Intel Xeon).", "r²SCAN relaxation of the glass in our DFT code, 6 runs (114 atoms): 141 to 385 s each on 16 vCPUs (AMD EPYC).", "levels of the glass in our DFT code, once with HSE06 and twice with dielectric-dependent PBE0, 6 runs (114 atoms): 635 to 1,113 s each on 16 vCPUs (AMD EPYC, Intel Xeon).", "melt and quench of the film with PET-MAD, 16 runs (126 atoms): 1,435 to 2,856 s each on 4 vCPUs (AMD EPYC, Intel Xeon).", "relaxation of the sheet on the film with PET-MAD and D3, 16 runs (162 atoms): 470 to 765 s each on 4 vCPUs (AMD EPYC).", "r²SCAN+rVV10 relaxation of the stack in our DFT code, 16 runs (162 atoms): 79 to 251 s each on 16 vCPUs (AMD EPYC, Intel Xeon)."]}